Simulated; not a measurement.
{"guest": "B", "face": "TiN(100)", "about": "B in place of Ti, from the face inwards. That bears on whether it gathers at the face of a growing film of TiN, or is buried in it.", "method": "Plane-wave PAW DFT in VASP 6.6.1, with its usual datasets at 450 eV. rev-vdW-DF2 made the structures, from the proposals of the learned potential PET-MAD. RPBE, BEEF-vdW and r²SCAN+rVV10 are single points on those, with all lengths scaled to each one's own lattice. The face is an ideal one, in a small cell with no other defect, and energies are electronic unless they say otherwise. The slab is Ti48N48, 10.6 Å thick with its lowest 32 atoms held, in a cell of 0.72 nm² by 24.1 Å. Its k-mesh is 3×3 for structures and 4×4 shifted for energies, which are extrapolated from a Gaussian smearing of 0.2 eV, and have a dipole correction. The slab's runs have no spin, and each state was tested for a magnet from one start in rev-vdW-DF2. Against rev-vdW-DF2's, lengths are +1.1% in RPBE, +0.6% in BEEF-vdW, +0.0% in r²SCAN+rVV10. The guest is counted from BH3 less 3/2 H2, in the gas, and the atom that it replaces from solid Ti, which needn't be in equilibrium with this compound.", "search": "One Ti atom was replaced in each of 3 of its planes. At each site, PET-MAD relaxed 32 starts up to 1.5 Å off the site, and DFT the lowest one or two that stayed within 2.4 Å of it and left the other atoms on theirs. Any structure in which whole planes of the film had slid was set aside, even if lower, since these values are for the unfaulted film. The guest may be lower between the atoms, on top of the face, or where a neighbour has filled the site, none of which is sought here, and nor is any barrier.", "known_errors": ["Our check against measurements, mostly quoted ones, had only lone atoms in pure metals, with no halogen and only two on a lattice site. It added the interstitials' zero-point energies. For the deepest H's energy against the enthalpy of solution in the bulk, in 14 cases (H), rev-vdW-DF2 was off by a mean 0.11 eV (24% of their mean size), and by 21% in the changes between them, which met our mark. The first figure is 42% in RPBE, 52% in BEEF-vdW and 23% in r²SCAN+rVV10. For the face's state against the deepest, beside the enthalpy of segregation, in 15 cases (C, S, Si and H), rev-vdW-DF2 was off by a mean 0.29 eV (23% of their mean size), and by 56% in the changes between them, which missed our mark. The first figure is 25% in RPBE, 25% in BEEF-vdW and 30% in r²SCAN+rVV10. Those on a lattice site were off by 0.70 eV (50%) and 0.75 eV (79%), against measurements that we had marked beforehand as weak.", "In random samples, the differences between a case's states and tops moved by a mean 0.01 eV (1% of their mean size) and at most 0.10 eV, in 174 cases, with two more k-points each way in rev-vdW-DF2. Lone atoms' formation energies then moved by a mean 0.01 eV (1% of their mean size) and at most 0.14 eV, in 171 cases. The Bader charges' grid wasn't tested.", "Our DFT code, a second code with its own datasets, differed on the energies between states and tops by a mean 0.02 eV (1% of their mean size) and at most 0.14 eV, in 122 cases, and in r²SCAN+rVV10 by a mean 0.02 eV (1% of their mean size) and at most 0.15 eV, in 122 cases. It didn't repeat the formation energies.", "On lattice sites, a larger slab moved those differences in rev-vdW-DF2 by a mean 0.11 eV (13% of their mean size) and at most 0.53 eV, in 18 cases, and the formation energies by a mean 0.09 eV (5% of their mean size) and at most 0.59 eV, in 20 cases.", "Between the atoms, a larger slab moved those differences in rev-vdW-DF2 by a mean 0.08 eV (4% of their mean size) and at most 0.37 eV, in 9 cases, and the formation energies by a mean 0.05 eV (4% of their mean size) and at most 0.20 eV, in 9 cases.", "With three times the starts, on the same potential, 1 of 119 states and 1 of 15 tops were new or over 0.05 eV lower."], "sites": [{"site_under_the_outermost_atoms_Å": 0.2, "the_guest_lies": "beside or over the vacancy, rather than in it", "formation_energy_eV": {"rev-vdW-DF2": 2.79, "RPBE": 2.71, "BEEF-vdW": 2.69, "r²SCAN+rVV10": 3.02, "range": "0.33 eV, 12% of their mean size", "signs": "agree"}, "energy_over_that_at_4.2_Å_eV": {"signs": "agree"}, "in_rev-vdW-DF2": {"move_off_the_site_Å": 0.83, "height_over_the_clean_face's_outermost_atoms_Å": -0.47, "nearest_neighbours_Å": {"N": [1.49, 1.49, 1.57], "Ti": [2.37, 2.44, 2.44]}, "bader_charge_e": 2.02, "largest_move_of_a_film_atom_Å": 0.29, "it_and_its_neighbours_Å": "B 0.00 0.00 -0.47; N -0.50 -1.35 -0.07; N 1.35 0.50 -0.07; N -0.52 0.52 -1.86; Ti 1.66 -1.66 -0.20; Ti -0.56 -1.58 -2.25; Ti 1.58 0.56 -2.25"}}, {"site_under_the_outermost_atoms_Å": 2.2, "the_guest_lies": "beside or over the vacancy, rather than in it", "formation_energy_eV": {"rev-vdW-DF2": 3.23, "RPBE": 3.08, "BEEF-vdW": 3.05, "r²SCAN+rVV10": 3.43, "range": "0.38 eV, 12% of their mean size", "signs": "agree"}, "energy_over_that_at_4.2_Å_eV": {"signs": "agree"}, "in_rev-vdW-DF2": {"move_off_the_site_Å": 0.95, "height_over_the_clean_face's_outermost_atoms_Å": -1.61, "nearest_neighbours_Å": {"N": [1.47, 1.52, 1.52], "Ti": [2.36, 2.36, 2.42]}, "bader_charge_e": 2.01, "largest_move_of_a_film_atom_Å": 0.32, "it_and_its_neighbours_Å": "B 0.00 0.00 -1.61; N -0.48 -0.48 -0.31; N -0.48 1.35 -2.11; N 1.35 -0.48 -2.11; Ti 1.74 -0.51 -0.10; Ti -0.51 1.74 -0.10; Ti 1.66 1.66 -2.17"}}, {"site_under_the_outermost_atoms_Å": 4.2, "the_guest_lies": "beside or over the vacancy, rather than in it", "formation_energy_eV": {"rev-vdW-DF2": 3.14, "RPBE": 2.99, "BEEF-vdW": 2.98, "r²SCAN+rVV10": 3.39, "range": "0.41 eV, 13% of their mean size", "signs": "agree"}, "in_rev-vdW-DF2": {"move_off_the_site_Å": 0.92, "height_over_the_clean_face's_outermost_atoms_Å": -4.83, "nearest_neighbours_Å": {"N": [1.49, 1.5, 1.5], "Ti": [2.4, 2.4, 2.42]}, "bader_charge_e": 2.05, "largest_move_of_a_film_atom_Å": 0.29, "it_and_its_neighbours_Å": "B 0.00 0.00 -4.83; N 0.48 0.48 -6.16; N 0.49 -1.33 -4.32; N -1.33 0.49 -4.32; Ti 0.52 -1.69 -6.46; Ti -1.69 0.52 -6.46; Ti -1.66 -1.66 -4.24"}}], "doubts": ["Some of these results are doubtful; see the notes after them."], "notes_on_the_results": {"doubts": ["The state at 0.2 Å may be a magnet, as its test with spin gave no usable energy.", "The state at 2.2 Å may be a magnet, as its test with spin gave no usable energy.", "The state at 4.2 Å may be a magnet, as its test with spin gave no usable energy."]}, "run_times": ["rev-vdW-DF2 single points on a crystal at several volumes in VASP, 2 runs (2 atoms): 486 to 539 s each on 16 vCPUs (AMD EPYC).", "RPBE single points on a crystal at several volumes in VASP, 2 runs (2 atoms): 38 to 63 s each on 16 vCPUs (AMD EPYC).", "BEEF-vdW single points on a crystal at several volumes in VASP, 2 runs (2 atoms): 399 to 542 s each on 16 vCPUs (AMD EPYC).", "r²SCAN+rVV10 single points on a crystal at several volumes in VASP, 2 runs (2 atoms): 128 to 160 s each on 16 vCPUs (AMD EPYC).", "a search with the learned potential PET-MAD, 4 runs (96 atoms): 50 to 90 s each on 16 vCPUs (AMD EPYC, Intel Xeon).", "rev-vdW-DF2 relaxation of a slab in VASP, with the learned potential PET-MAD choosing the steps, 8 runs (96 atoms): 1,688 to 4,215 s each on 16 vCPUs (AMD EPYC, Intel Xeon).", "rev-vdW-DF2 single point on a slab in VASP, with Bader's charges by critic2, 5 runs (96 atoms): 842 to 2,070 s each on 16 vCPUs (AMD EPYC, Intel Xeon).", "RPBE, BEEF-vdW and r²SCAN+rVV10 single points on a slab in VASP, 4 runs (96 atoms): 6,830 to 8,197 s each on 16 vCPUs (AMD EPYC).", "rev-vdW-DF2 test for spin in VASP, 4 runs (96 atoms): 16,120 to 21,190 s each on 16 vCPUs (AMD EPYC, Intel Xeon).", "rev-vdW-DF2 relaxation of a molecule, and its single points in four functionals, in VASP, 2 runs (2 to 4 atoms): 132 to 462 s each on 16 vCPUs (AMD EPYC)."]}